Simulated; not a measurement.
{"formula": "CeBiNSe2", "space_group": "P4/nmm", "property": "effective masses", "method": {"name": "r²SCAN+rVV10 without spin–orbit coupling or phonons, as the bare bands' conductivity masses, averaged over each edge's carriers at 300 K", "program": "The DFT code and BoltzTraP2 26.3.1", "known_error": "We have no test on f bands, whose masses depend strongly on the functional."}, "notes": ["A carrier's mass is the harmonic mean over directions.", "The distance to the next band is the least at one k-point, among the states within 0.1 eV of the edge.", "Spin–orbit coupling splits a degenerate valence top, and can make the holes' density-of-states mass lighter.", "Values are capped at 50 mₑ. A heavier mass is only rough, and the interpolation's noise can make it far too light.", "Coordinates of k are in the reciprocal axes of the conventional cell.", "The remaining notes are on the crystal's structure and ground state.", "The ground state's two gaps alone don't show whether spin–orbit coupling has inverted the bands.", "Without spin–orbit coupling, the gap in r²SCAN+rVV10 of a compound of Pb, Bi or Po can be far wider than the real one, as it is in PbTe and Bi₂Te₃.", "With spin–orbit coupling a gap in r²SCAN+rVV10 is usually too narrow, unless the bands are inverted, so it needn't be nearer the real one than the gap without."], "caution": "Some of these results are doubtful; see the notes after them.", "values": {"electron_mass_mₑ": 0.22, "electron_masses_by_direction_mₑ": {"in the ab plane": 0.16, "along c": 1.8}, "electron_density_of_states_mass_mₑ": 0.79, "effective_density_of_conduction_states_at_300_K_per_cm3": 1.7e+19, "conduction_bottom_at": "near k = (0.45, 0, 0)", "distance_to_the_next_conduction_band_eV": 0.05, "hole_mass_mₑ": 1.3, "hole_masses_by_direction_mₑ": {"in the ab plane": 0.89, "along c": "over 50"}, "hole_density_of_states_mass_mₑ": 2.7, "effective_density_of_valence_states_at_300_K_per_cm3": 1.1e+20, "valence_top_at": "Γ", "distance_to_the_next_valence_band_eV": 0.0}, "structure": {"origin_choice": 2, "cell": {"a": 4.035, "c": 14.668}, "sites": [["Ce", "2c", 0.25, 0.25, 0.0755], ["Bi", "2c", 0.25, 0.25, 0.6372], ["N", "2a", 0.75, 0.25, 0], ["Se", "2c", 0.25, 0.25, 0.4002], ["Se", "2c", 0.25, 0.25, 0.8176]], "relaxed_in": "r²SCAN+rVV10", "starting_structure": "a calculated one, made by putting other elements into a structure from the Materials Project or the Crystallography Open Database and relaxing it with the learned potential PET-OMat"}, "ground_state": {"method": "r²SCAN+rVV10", "program": "dft", "energy_above_hull_meV_per_atom": 30, "magnetic_order": "none"}, "notes_on_the_results": {"notes": ["Spin–orbit coupling, which is left out, takes much of HSE06's gap, so the real masses may be far from these, and even several times lighter.", "Holes, whose edge lies at Γ: 0.89 mₑ in the ab plane and 61 along c, with a harmonic mean of 1.32. Their density-of-states mass, with all bands and valleys, is 2.68 mₑ. Two bands meet at the edge, to within 5 meV.", "HSE06 puts the valence top near k = (0.47, 0, 0.5), so the holes' masses may differ from these.", "Spin–orbit coupling may invert these bands, which would make these masses false.", "The conduction band may be cerium's 4f, which r²SCAN misplaces."]}, "run_times": {"this_property": ["r²SCAN+rVV10 single point with band energies, 2 runs (10 atoms, 128 k-points): 11 s (bands at 1 k-point) and 21 s (bands at 33 k-points) on 4 vCPUs (Intel Xeon).", "r²SCAN+rVV10 single point with band energies, 5 runs (10 atoms, 128 k-points): from 15 s to 21 s (both of those: bands at 320 k-points) on 16 vCPUs (Intel Xeon), summing to 92 s.", "BoltzTraP2, band interpolation and Boltzmann transport (10 atoms, 6 bands, 638 irreducible k-points): 14 s on 4 vCPUs (AMD EPYC).", "Together these used 28 vCPU-minutes."]}}